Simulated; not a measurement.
{"formula": "TeCl4", "space_group": "C2/c", "property": "a calculation that gave no result", "of": "relaxed structure and ground state", "method": {"name": "AM05", "program": "VASP 6.6.1", "in_general": "The crystal is relaxed with density functional theory in VASP, a plane-wave PAW code, using AM05, a GGA functional, with spin. DFT starts from a learned potential's guess (PET-MAD or PET-OMat) where that lies near the starting structure, and from the starting structure too where the guess goes far. A few collinear magnetic orders are tried wherever a moment survives, and the relaxation keeps the starting symmetry unless such an order lowers it. All this is at 0 K, for perfectly ordered crystals, without zero-point energy, spin–orbit coupling, a Hubbard U or long-range dispersion forces. VASP gives the energies, forces and stresses, and our own optimiser moves the atoms and the cell, with the stress corrected for the finite cutoff."}, "notes": ["Its times may leave out other runs that it had begun."], "structure": {"relaxed_in": null, "starting_structure": "a measured one from the Crystallography Open Database", "before_relaxation": {"space_group": "C2/c", "cell": {"a": 17.076, "b": 10.404, "c": 15.252, "beta": 116.82}, "sites": [["Te", "8f", 0.0026, 0.233, 0.3911], ["Te", "8f", 0.1421, 0.4726, 0.819], ["Cl", "8f", 0.0004, 0.4872, 0.8784], ["Cl", "8f", 0.0009, 0.0115, 0.3774], ["Cl", "8f", 0.1064, 0.2408, 0.0585], ["Cl", "8f", 0.1166, 0.2384, 0.5472], ["Cl", "8f", 0.1334, 0.2482, 0.3156], ["Cl", "8f", 0.1339, 0.2503, 0.8107], ["Cl", "8f", 0.2426, 0.4855, 0.7566], ["Cl", "8f", 0.2451, 0.4745, 0.9826]]}}, "notes_on_the_results": {"notes": ["The electrons did not reach self-consistency."]}, "run_times": {"this_calculation": ["The learned potential PET-MAD, first guess at the structure, which DFT may not use (40 atoms): 17 s on 4 vCPUs (AMD EPYC).", "VASP, AM05 single point (40 atoms, 9 k-points, spin-polarised, light settings): 37 min on 32 vCPUs (AMD EPYC).", "The learned potential PET-OMat, finite-difference Hessian to precondition DFT's relaxation, 2 runs (40 atoms): 15 to 17 s each on 4 vCPUs (AMD EPYC).", "VASP, AM05 relaxation (40 atoms, 9 k-points, 23 steps): 74 min on 32 vCPUs (AMD EPYC).", "VASP, AM05 relaxation, with its SCF unconverged, 2 runs (40 atoms, 3 k-points): 50 min to 3.7 h each on 32 vCPUs.", "VASP, check of an input that wasn't run, unfinished: 2 s on 32 vCPUs (AMD EPYC).", "Together these used 205 vCPU-hours."]}}